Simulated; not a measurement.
{"formula": "Ca2Rh4ZnGe3", "space_group": "P-4m2", "property": "Bader charges", "method": {"name": "r²SCAN, with Bader's analysis of the density", "program": "our DFT code", "known_error": "In our tests on over 100 crystals, our DFT code's and VASP's mean charges of an element differed by 0.01 e in the median, and by about 0.3 e at most, in perchlorates, where our DFT code's match a calculation with all the electrons."}, "notes": ["Sites are numbered by element in the order of the structure's list, and are given only where an element's atoms differ by 0.05 e or more.", "A Bader charge is not an oxidation state: in a salt it's usually smaller, and in an alloy it also counts how the atoms share the space.", "Our own script averages the atoms' charges, and gives any maximum of the density on a bond between two like atoms of a non-metal or metalloid to those atoms.", "Electrons between the atoms, as in an electride, count as an atom's unless the density has a maximum there."], "structure": {"cell": {"a": 4.19, "c": 10.082}, "sites": [["Ca", "2g", 0, 0.5, 0.2509], ["Rh", "1a", 0, 0, 0], ["Rh", "1b", 0.5, 0.5, 0], ["Rh", "2g", 0, 0.5, 0.632], ["Zn", "1c", 0.5, 0.5, 0.5], ["Ge", "1d", 0, 0, 0.5], ["Ge", "2g", 0, 0.5, 0.873]], "relaxed_in": "r²SCAN", "starting_structure": "a calculated one from the Alexandria database"}, "values": {"mean_charges_e": {"Ca": 1.44, "Rh": -0.82, "Zn": 0.26, "Ge": 0.05}, "charges_of_unlike_sites_e": {"Rh1": -0.65, "Rh2": -0.64, "Rh3": -1.0}, "mean_basin_volumes_Å3": {"Ca": 13.3, "Rh": 21.2, "Zn": 14.0, "Ge": 17.2}}, "ground_state": {"method": "r²SCAN", "program": "our DFT code", "energy_above_hull_meV_per_atom": 11, "magnetic_order": "none"}, "run_times": {"this_property": ["Our DFT code, r²SCAN single point with Bader charges (10 atoms, 486 k-points): 47 s on 4 vCPUs (AMD EPYC)."]}}